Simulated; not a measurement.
{"formula": "Sb17S27", "space_group": "P1", "property": "orbital make-up of the electronic states", "method": {"name": "r²SCAN+rVV10, with Löwdin's projections of the states", "program": "our DFT code", "known_error": "In our tests on 61 crystals, our DFT code and VASP agreed within 0.05 eV on a centre and 1 point on a share nine times in ten, but another choice of orbitals often changes a share by 10 to 60% of itself, and typically moves a centre by 0.1 eV, or by 0.3 for an early metal's d and 0.7 for a metal's p."}, "notes": ["Our DFT code projects the states on free atoms' orbitals, made orthogonal by Löwdin's method, and our own script averages over energy, so counts and shares are approximate.", "A shell's centre is the mean energy of the middle 80% of its filled states, over all its element's atoms, and its marks are the means around their 10% and 90% points. Its count includes its share of the bonds, so a formally empty shell has one too.", "Energies are from the Fermi level, and states are counted down to −17 eV. A shell may have gaps between its marks, so its centre is a mean and needn't be a level. Weight in a distant band can pull a mark far out, and the centre too.", "Densities of states are of both spins, and are converged to about 5%, except beside narrow peaks and in dips. Those at the Fermi level are averaged over about 0.1 eV, so beside a steep edge they take in its tail.", "The rest of the states lies in shells that aren't named, such as most elements' outer s, or in no orbital, as between the atoms.", "These states are calculated without spin–orbit coupling, which would split Sb 5p."], "caution": "The crystal's structure or ground state is in some doubt; see the notes after the results.", "structure": {"cell": {"a": 8.629, "b": 8.636, "c": 15.226, "alpha": 104.27, "beta": 95.2, "gamma": 94.74}, "sites": [["Sb", "1a", 0, 0, 0], ["Sb", "1a", 0.0096, 0.6201, 0.4047], ["Sb", "1a", 0.0763, 0.2919, 0.5464], ["Sb", "1a", 0.1716, 0.9536, 0.6766], ["Sb", "1a", 0.2365, 0.2114, 0.2301], ["Sb", "1a", 0.2663, 0.6209, 0.8121], ["Sb", "1a", 0.3357, 0.3322, 0.0048], ["Sb", "1a", 0.4091, 0.6194, 0.5349], ["Sb", "1a", 0.5022, 0.2816, 0.6776], ["Sb", "1a", 0.5683, 0.5623, 0.2189], ["Sb", "1a", 0.5951, 0.9447, 0.8098], ["Sb", "1a", 0.6506, 0.2718, 0.4067], ["Sb", "1a", 0.664, 0.6637, -0.003], ["Sb", "1a", 0.7418, 0.9576, 0.5362], ["Sb", "1a", 0.8389, 0.6225, 0.682], ["Sb", "1a", 0.9236, 0.286, 0.8184], ["Sb", "1a", 0.9351, 0.8786, 0.2149], ["S", "1a", 0.0023, 0.3121, 0.9781], ["S", "1a", 0.0306, 0.9816, 0.5019], ["S", "1a", 0.1157, 0.6285, 0.6142], ["S", "1a", 0.215, 0.9501, 0.2759], ["S", "1a", 0.2216, 0.2713, 0.7347], ["S", "1a", 0.2909, 0.6218, 0.3826], ["S", "1a", 0.2834, 0.5013, 0.151], ["S", "1a", 0.2966, 0.9325, 0.8368], ["S", "1a", 0.2979, 0.0777, 0.0742], ["S", "1a", 0.3439, 0.6445, 0.9712], ["S", "1a", 0.3623, 0.3075, 0.5004], ["S", "1a", 0.4437, 0.9696, 0.6124], ["S", "1a", 0.5522, 0.6088, 0.7416], ["S", "1a", 0.5623, 0.2439, 0.2486], ["S", "1a", 0.615, 0.8167, 0.15], ["S", "1a", 0.6424, 0.977, 0.3828], ["S", "1a", 0.6255, 0.2627, 0.8389], ["S", "1a", 0.6356, 0.4043, 0.0719], ["S", "1a", 0.6708, 0.9686, 0.9702], ["S", "1a", 0.6901, 0.6429, 0.4883], ["S", "1a", 0.79, 0.2952, 0.6149], ["S", "1a", 0.8894, 0.942, 0.7405], ["S", "1a", 0.9241, 0.5871, 0.2445], ["S", "1a", 0.9327, 0.1407, 0.1519], ["S", "1a", 0.9562, 0.3105, 0.3868], ["S", "1a", 0.9585, 0.6019, 0.838], ["S", "1a", 0.9763, 0.7342, 0.062]], "relaxed_in": "r²SCAN+rVV10", "starting_structure": "a calculated one from the Materials Project"}, "values": {"filled_shells": {"Sb 5s": {"electrons_per_atom": 1.8, "centre_eV": -8.49, "lower_mark_eV": -13.9, "upper_mark_eV": -1.3}, "Sb 5p": {"electrons_per_atom": 2.4, "centre_eV": null, "lower_mark_eV": null, "upper_mark_eV": -1.7}, "S 3p": {"electrons_per_atom": 4.5, "centre_eV": -2.86, "lower_mark_eV": -6.4, "upper_mark_eV": -0.8}}, "states_at_the_fermi_level_per_eV_per_atom": 0.22, "mean_states_per_eV_per_atom_in_ranges_from_the_fermi_level": {"−1.5 to 0 eV": 0.56, "−0.3 to 0 eV": 0.39, "0 to 0.3 eV": 0.18, "0 to 1.5 eV": 0.086}, "shares_at_the_fermi_level_percent": {"S 3p": 67, "Sb 5s": 20, "Sb 5p": 9, "the rest": 4}, "states_at_the_fermi_level_per_eV_per_atom_of_its_element": {"Sb 5s": 0.11, "Sb 5p": 0.055, "S 3p": 0.25}}, "ground_state": {"method": "r²SCAN+rVV10", "program": "our DFT code", "energy_above_hull_meV_per_atom": 71, "magnetic_order": "ferromagnetic", "kind_of_order_is_decided_in_this_method": false}, "notes_on_the_results": {"notes": ["Part of Sb 5p lies far down, among the s bands, which pull its lower mark down to −12.9 eV, and can pull its centre too, which comes out at −4.83 eV, so neither is given as a value.", "Within 1.5 eV of the Fermi level the density of states, per eV and atom and averaged over about 0.1 eV, is highest (0.77) at the lower end of that range. Unaveraged, it is under 0.002, as in a gap or a very light band, from about +0.43 to +0.78 eV.", "The remaining notes are on the crystal's structure and ground state.", "The magnetic order is undecided, since a rougher run with opposed spins, which are slight within the atomic spheres, ended near or below parallel spins and wasn't followed up. DFT often gives a metal weak moments that the real one lacks, so this one's may not be real."]}, "run_times": {"this_property": ["Our DFT code, r²SCAN+rVV10 single point with density of states (44 atoms, 60 k-points, 320-point k-mesh for the density of states, spin-polarised): 39 min on 16 vCPUs (AMD EPYC)."]}}